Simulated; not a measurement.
{"what": "The passage of one Na atom through monolayer 1H-MoS₂ with no defect, at 2% biaxial tension.", "series": ["Metals through monolayer 1H-MoS₂ with no defect, at 2% biaxial tension (the metal changes)", "Na through monolayer 1H-MoS₂ with no defect, under biaxial tension (the strain changes)"], "method": "Plane-wave PAW DFT in our DFT code, with a smooth cutoff about 450 eV, Gaussian smearing of 0.01 eV, a dipole correction and a search for lower electronic states at each minimum and top. Structures, and every value that names no other method, are from r²SCAN+rVV10 on Γ alone, at its own lattice constant. The values of HSE06+rVV10, rev-vdW-DF2, RPBE are single points at those structures, and not their own minima or saddles. HSE06's rVV10 has our DFT code's own fitted damping. RPBE has no dispersion. Each value under energies includes the change that r²SCAN+rVV10 gave on a Γ-centred 3×3 k-mesh. The periodic cell is neutral, with one guest, and the sheet free-standing, with no substrate, metal film or field. Energies are static, with no zero-point or thermal terms, and with collinear spin and no spin–orbit coupling.", "search": "The learned potential PET-MAD-S 1.6 proposed the structures: it dropped the atom on up to ten spots of each face (or of one, where they're alike) and put it at 16 random places in the sheet, all within 2.5 Å of the cell's middle, and relaxed 7 ways through, of which 2 had their minima relaxed in DFT. The minima and tops given here were then relaxed in r²SCAN+rVV10, with every atom free and the cell fixed, the tops by a climbing elastic band. The atom was also dropped on any of the usual sites that those lacked in r²SCAN+rVV10 itself. The path is the lowest over all those hops, which may be joined through copies by symmetry. Hops that looked far lower than the highest weren't climbed. No path was tried on which the atom stays behind in place of one of the sheet's, so a lower route may exist. The landings and the path were chosen on the coarser k-mesh. In choosing the deepest minimum, one more within 0.15 eV of the lowest was also compared on the finer one.", "lab_check": "The barriers are unchecked, as we found no measured one for a metal's passage through a known opening. Against related measurements, mostly on supported sheets or bulk crystals, r²SCAN+rVV10 missed two of our marks. Taking a top under the free atom's energy plus 0.3 eV as passable, it gave 4 of 5 reported outcomes (3 of them inferred with DFT's help), but not the only one that was blocked, Au at bilayer silica. For K on graphene it gave a binding 46% (0.46 eV) stronger, and a height just over 7% lower, than those on graphite, against marks of 25% and 7%. It met our marks on 6 bond lengths in graphene's holes (1.2% off on average; 4 are EXAFS fits of N-doped carbon powders) and on adatoms' sites and magnetism (5 of 6 right, but not Co's site).", "known_errors": "The search can miss a lower path or minimum. A second one, with other random starts and twice the effort, moved 5 of 58 random cases' barriers by over 0.1 eV: one down by 0.4 eV (53%), and four up by 8 to 14%. Another learned potential led DFT to a barrier over 0.1 eV lower in 2 of 27 (by 4 to 5%), and to such a deeper minimum in 1 of 28 (by 7% of its binding). Cells about twice as large moved 10 barriers by 0.05 eV on average (1.5% of their mean, but 45% of the smallest), and their binding energies by up to 7%, though the cases that depend most on the k-mesh weren't among them. In 4 cases VASP, on the same structures, differed by up to 0.02 eV in the barrier (at most 8%) and up to 0.13 eV in the binding energy (29% of that one).", "definitions": "A minimum counts if the guest has pulled none of the sheet's atoms from its place, or else only where no other was found. A landing is the lowest such one that an atom dropped from that side relaxed into, which can lie within the sheet, or at which the proposed paths stopped at over 2.1 Å from the middle on that side, if the way from there has the same top. A barrier is the path's top over that landing, so it leaves out the energy to get away again afterwards. The binding energy is the free atom's and the empty sheet's, less that of the deepest minimum that counts, which needn't lie on the path. A height is over the sheet's middle plane, as that lies about the atom. The solid metal is bcc Na.", "empty_sheet": {"cell": "Mo27S54", "unstrained_lattice_constant_A": 3.172, "faces_are_alike": true, "widest_straight_channel_radius_to_the_nuclei_A": 1.87, "cell_moment_muB": {"r²SCAN+rVV10": 0.0, "HSE06+rVV10": 0.0, "rev-vdW-DF2": 0.0, "RPBE": 0.0}, "highest_filled_and_lowest_empty_level_from_the_upper_vacuum_eV": {"r²SCAN+rVV10": [-6.02, -4.72], "HSE06+rVV10": [-6.33, -4.63]}}, "free_atom_moment_muB": {"r²SCAN+rVV10": 1.0, "HSE06+rVV10": 1.0, "rev-vdW-DF2": 1.0, "RPBE": 1.0}, "energies": {"barrier_from_above_eV": {"r²SCAN+rVV10": 6.87, "HSE06+rVV10": 6.54, "rev-vdW-DF2": 6.77, "RPBE": 6.93}, "binding_energy_eV": {"r²SCAN+rVV10": 1.83, "HSE06+rVV10": 1.83, "rev-vdW-DF2": 1.5, "RPBE": 1.18}, "top_over_the_free_atom_eV": {"r²SCAN+rVV10": 5.04, "HSE06+rVV10": 4.71, "rev-vdW-DF2": 5.27, "RPBE": 5.74}, "deepest_minimum_over_the_solid_metal_eV": {"r²SCAN+rVV10": -0.69}, "top_over_the_solid_metal_eV": {"r²SCAN+rVV10": 6.17}}, "agreement": {"barrier_from_above": "The 4 functionals span 0.39 eV (6% of r²SCAN+rVV10's value), and agree on the sign.", "binding_energy": "The 4 functionals span 0.65 eV (36% of r²SCAN+rVV10's value), and agree on the sign.", "top_over_the_free_atom": "The 4 functionals span 1.03 eV (20% of r²SCAN+rVV10's value), and agree on the sign."}, "rates": {"about": "log₁₀ of the passages a second of an atom at the upper landing, by Arrhenius's law with an assumed, and not calculated, attempt frequency of 10¹³ per second. It leaves out getting away on the far side, and the atom's leaving by easier ways.", "at_100_C": {"r²SCAN+rVV10": -79.8, "HSE06+rVV10": -75.3, "rev-vdW-DF2": -78.4, "RPBE": -80.6, "spread_in_decades": 5.3}, "at_400_C": {"r²SCAN+rVV10": -38.4, "HSE06+rVV10": -36.0, "rev-vdW-DF2": -37.7, "RPBE": -38.9, "spread_in_decades": 2.9}}, "landing_from_above": {"height_A": 3.55, "nearest_neighbours_A": {"S": [2.76, 2.77, 2.77]}, "guest_hirshfeld_moment_muB": 0.0, "guest_bader_charge_e": 0.91, "largest_move_of_a_sheet_atom_A": 0.02, "cell_moment_muB": {"r²SCAN+rVV10": 1.0, "HSE06+rVV10": 1.0, "rev-vdW-DF2": 1.0, "RPBE": 1.0}, "about_the_moments": "On the finer k-mesh r²SCAN+rVV10 gives the cell 0.56 μB, so these moments, and the splitting of any levels, come partly from the coarser one.", "highest_filled_and_lowest_empty_level_from_the_upper_vacuum_eV": {"r²SCAN+rVV10": [-4.02, -3.94], "HSE06+rVV10": [-4.15, -3.85]}}, "top_of_the_path": {"height_A": 0.0, "nearest_neighbours_A": {"Mo": [2.34, 2.87, 2.92, 3.31], "S": [2.4, 2.4]}, "guest_hirshfeld_moment_muB": 0.01, "guest_bader_charge_e": 0.79, "sheet_bonds_opened": ["Mo–S from 2.42 to 4.40 Å", "Mo–S from 2.42 to 4.40 Å"], "sheet_bonds_made": ["Mo–S from 4.04 to 2.48 Å", "Mo–S from 4.04 to 2.48 Å"], "largest_move_of_a_sheet_atom_A": 1.67, "cell_moment_muB": {"r²SCAN+rVV10": 1.0, "HSE06+rVV10": 1.0, "rev-vdW-DF2": 1.0, "RPBE": 1.0}, "highest_filled_and_lowest_empty_level_from_the_upper_vacuum_eV": {"r²SCAN+rVV10": [-5.69, -5.31], "HSE06+rVV10": [-5.99, -5.19]}, "energy_of_bending_the_sheet_alone_eV": 6.3}, "path": {"about": "From above to below, in r²SCAN+rVV10, without the finer mesh. Energies count from the landing from above, and the images' include the smearing's entropy.", "steps": [{"minimum_eV": 0.0, "height_A": 3.55, "nearest_neighbours_A": {"S": [2.76, 2.77, 2.77]}}, {"hop": "not climbed, as it looked far lower than the highest"}, {"minimum_eV": 0.03, "height_A": 3.55, "nearest_neighbours_A": {"S": [2.76, 2.77, 2.77]}}, {"hop": "climbed", "top_eV": 6.94, "images_height_A": [3.55, 3.43, 2.71, 1.43, 0.0, -1.39, -2.82, -3.44, -3.55], "images_eV": [0.03, 0.07, 3.55, 6.19, 6.94, 6.22, 3.53, 0.05, 0.03], "images_cell_moment_muB": [1.0, 1.0, 1.0, 1.0, 1.0, 1.0, 1.0, 1.0, 1.0]}, {"minimum_eV": 0.03, "height_A": -3.55, "nearest_neighbours_A": {"S": [2.76, 2.77, 2.77]}}, {"hop": "not climbed, as it looked far lower than the highest"}, {"minimum_eV": 0.0, "height_A": -3.55, "nearest_neighbours_A": {"S": [2.76, 2.77, 2.77]}}], "higher_paths_tops_eV": [7.57]}, "structures": {"about": "Cartesian positions in Å, from r²SCAN+rVV10, of the guest and of 24 of the sheet's atoms about its way.", "cell": [[14.561, 8.407, 0.0], [-14.561, 8.407, 0.0], [0.0, 0.0, 17.0]], "empty": ["Mo 3.24 1.87 0.00", "S -3.24 3.74 1.54", "S -3.24 3.74 -1.54", "Mo 0.00 1.87 0.00", "S 1.62 0.93 1.54", "S 1.62 0.93 -1.54", "Mo -1.62 4.67 0.00", "S 0.00 3.74 1.54", "S 0.00 3.74 -1.54", "Mo 1.62 4.67 0.00", "Mo 0.00 -3.74 0.00", "Mo -1.62 -0.93 0.00", "S 0.00 -1.87 1.54", "S 0.00 -1.87 -1.54", "Mo 1.62 -0.93 0.00", "S 3.24 -1.87 1.54", "S 3.24 -1.87 -1.54", "S -3.24 -1.87 1.54", "S -3.24 -1.87 -1.54", "S -4.85 0.93 1.54", "S -4.85 0.93 -1.54", "Mo -3.24 1.87 0.00", "S -1.62 0.93 1.54", "S -1.62 0.93 -1.54"], "landing_from_above": ["Na 0.00 1.86 3.55", "Mo 3.25 1.88 0.00", "S -3.25 3.74 1.54", "S -3.24 3.74 -1.53", "Mo 0.00 1.87 0.00", "S 1.64 0.92 1.53", "S 1.62 0.93 -1.52", "Mo -1.63 4.68 0.00", "S 0.00 3.76 1.53", "S 0.00 3.74 -1.52", "Mo 1.63 4.68 0.00", "Mo 0.00 -3.75 0.00", "Mo -1.62 -0.95 0.00", "S 0.00 -1.88 1.54", "S 0.00 -1.88 -1.53", "Mo 1.62 -0.95 0.00", "S 3.24 -1.88 1.53", "S 3.23 -1.87 -1.53", "S -3.24 -1.88 1.53", "S -3.24 -1.87 -1.53", "S -4.86 0.94 1.53", "S -4.86 0.94 -1.53", "Mo -3.25 1.88 0.00", "S -1.64 0.93 1.53", "S -1.62 0.93 -1.52"], "top_of_the_path": ["Na -0.56 1.50 0.00", "Mo 3.66 1.61 0.00", "S -3.21 3.66 1.50", "S -3.21 3.66 -1.50", "Mo 1.45 2.69 0.00", "S 1.87 0.90 1.55", "S 1.87 0.90 -1.55", "Mo -1.63 4.78 0.00", "S 0.07 3.94 1.54", "S 0.07 3.94 -1.54", "Mo 1.60 5.14 0.00", "Mo -0.02 -3.69 0.00", "Mo -1.83 -1.08 0.00", "S -0.06 -1.82 1.51", "S -0.06 -1.82 -1.51", "Mo 1.66 -0.96 0.00", "S 3.28 -1.89 1.53", "S 3.28 -1.89 -1.53", "S -3.41 -1.99 1.55", "S -3.41 -1.99 -1.55", "S -5.07 0.84 1.55", "S -5.07 0.84 -1.55", "Mo -3.47 1.71 0.00", "S -2.10 0.68 1.66", "S -2.10 0.68 -1.66"]}, "run_times": ["relaxation with r²SCAN+rVV10 in our DFT code (3 atoms): 6 s on 8 vCPUs (AMD EPYC).", "starting structures, relaxed by the learned potential PET-MAD-S 1.6 (81 atoms): 57 s on 4 vCPUs (AMD EPYC).", "r²SCAN+rVV10 relaxations in our DFT code, with searches for lower electronic states, 7 runs (81 to 82 atoms): 134 to 1,228 s each on 16 vCPUs (AMD EPYC, Intel Xeon).", "a search for resting places and paths, by the learned potential PET-MAD-S 1.6 (82 atoms): 976 s on 8 vCPUs (AMD EPYC).", "r²SCAN+rVV10 climbing elastic band in our DFT code, with a search for lower electronic states at its top, 2 runs (82 atoms): 1,159 to 1,249 s each on 16 vCPUs (AMD EPYC).", "single points in our DFT code, with searches for lower electronic states, by r²SCAN+rVV10, rev-vdW-DF2, RPBE, 5 runs (1 to 82 atoms): 30 to 1,879 s each on 16 vCPUs (AMD EPYC, AMD EPYC 9755, Intel Xeon).", "HSE06+rVV10 single point in our DFT code, started from r²SCAN+rVV10's, with searches for lower electronic states, 2 runs (82 atoms): 62 to 78 s each on one H100.", "single points in our DFT code, with searches for lower electronic states, by r²SCAN+rVV10 (81 atoms): 119 s on 16 vCPUs (AMD EPYC).", "HSE06+rVV10 single point in our DFT code, started from r²SCAN+rVV10's, with searches for lower electronic states, 2 runs (1 to 81 atoms): 17 to 37 s each on one H200.", "r²SCAN+rVV10 relaxation of the solid metal in our DFT code (1 atoms): 9 s on 8 vCPUs (AMD EPYC)."]}